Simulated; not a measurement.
{"formula": "Y8Ge5As", "space_group": "I-4", "property": "plasma frequency and Fermi velocity", "method": {"name": "r²SCAN", "program": "The DFT code and BoltzTraP2 26.3.1", "known_error": "In our tests on 28 metals, its plasma frequencies missed the measured ones by 13% in the median and were mostly too high, most of all in the magnets Fe and FeSn, at 1.7 and 2.6 times the measured."}, "notes": ["BoltzTraP2 interpolated the bands from 242 irreducible k-points. The sums over the Fermi surface are at 300 K, without spin–orbit coupling. The plasma frequency is Drude's, unscreened. All electrons are taken to have one mean free path λ, which isn't calculated. Correlations that make electrons heavier are left out.", "These are the figures of the magnetic order that is given, and can change much with that order."], "caution": "The crystal's structure or ground state is in some doubt; see the notes after the results.", "values": {"plasma_frequency_eV": 1.51, "rms_fermi_velocity_1e5_m_per_s": 1.65, "resistivity_times_mean_free_path_1e-16_ohm_m2": 38.9, "lowest_plasma_frequency_eV": 1.5, "highest_plasma_frequency_eV": 1.53, "resistivity_times_mean_free_path_along_best_axis_1e-16_ohm_m2": 38.0, "resistivity_times_mean_free_path_along_worst_axis_1e-16_ohm_m2": 39.3, "spin_polarisation_of_current_percent": 39}, "structure": {"cell": {"a": 8.82, "c": 8.83}, "sites": [["Y", "8g", 0.0657, 0.1842, 0.3094], ["Y", "8g", 0.0664, 0.3146, 0.9388], ["Ge", "2a", 0, 0, 0], ["Ge", "8g", 0.1257, 0.2498, 0.6241], ["As", "2c", 0, 0.5, 0.25]], "relaxed_in": "r²SCAN", "starting_structure": "a calculated one from the Alexandria database"}, "ground_state": {"method": "r²SCAN", "program": "dft", "energy_above_hull_meV_per_atom": 27, "magnetic_order": "ferromagnetic", "kind_of_order_is_decided_in_this_method": false}, "notes_on_the_results": {"notes": ["The plasma frequency is 1.50 eV in the ab plane and 1.53 along c, with a root mean square of 1.51.", "The resistivity times λ is 39.3 × 10⁻¹⁶ Ω m² in the ab plane and 38.0 along c, with a harmonic mean of 38.9.", "The mean plasma frequency is 1.26 eV for the majority spin and 0.83 eV for the minority spin, which add in squares. In these sums the two spins have 0.49 and 0.30 states per eV and atom, with root-mean-square velocities of 1.74 and 1.47 × 10⁵ m/s. With one relaxation time, the current's spin polarisation is 39%, in favour of the majority spin.", "The remaining notes are on the crystal's structure and ground state.", "The magnetic order is undecided, since no order with opposed spins was tried. DFT often gives a metal weak moments that the real one lacks, so this one's may not be real."]}, "run_times": {"this_property": ["r²SCAN single point with band energies, 5 runs (14 atoms, 256 k-points, spin-polarised): from 47 s (bands at 36 k-points) to 2.0 min (bands at 320 k-points) on 16 vCPUs (AMD EPYC), summing to 7.3 min.", "BoltzTraP2, band interpolation and Boltzmann transport, 3 runs (14 atoms, 18 bands): from 3 s (36 irreducible k-points) to 4 s (242 irreducible k-points) on 4 vCPUs (AMD EPYC), summing to 10 s.", "Together these used 1.9 vCPU-hours."]}}